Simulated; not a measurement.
{"formula": "CaTiGe2O7", "space_group": "C2", "property": "refractive index and optical absorption", "method": {"name": "r²SCAN by independent particles, moved to HSE06's gap, without excitons, local fields, phonons or spin–orbit coupling", "program": "dft", "known_error": "In our tests on 54 crystals with direct gaps over 1.2 eV, it missed the refractive index measured below the gap by 3% on average, while Abbe numbers were about a quarter too high, and absorption near the edge was often only half the measured."}, "notes": ["The onsets share the error of HSE06's gap. In our tests on 35 oxides of early transition metals to which it gave over 4 eV, HSE06's gap was always wider than the measured one, mostly an edge of absorption, by 1.0 eV on average.", "The remaining notes are on the crystal's structure and ground state.", "In a wide-gap oxide of Ti, V, Nb, Ta, Mo or W, the gap in r²SCAN is typically 0 to 15% below the measured edge of absorption, by our tests."], "values": {"refractive_index_at_long_wavelengths": 1.89, "electronic_permittivity": 3.57, "refractive_index_at_589_nm": 1.93, "refractive_index_at_589_nm_by_polarisation": {"at 20° from c": 1.91, "along b": 1.92, "at 31° from a": 1.96}, "birefringence_at_long_wavelengths": 0.047, "birefringence_at_589_nm": 0.05, "abbe_number": 32, "onset_of_direct_absorption_at_1_per_μm_eV": 5.06, "onset_above_band_gap_eV": 0.11, "onset_of_direct_absorption_at_10_per_μm_eV": 5.25, "direct_absorption_at_589_nm_per_μm": 0, "efficiency_of_an_ideal_solar_cell_0.5_μm_thick_by_direct_absorption_percent": 0.0}, "structure": {"cell": {"a": 6.869, "b": 8.44, "c": 4.776, "beta": 100.44}, "sites": [["Ca", "2a", 0, 0, 0], ["Ti", "2a", 0, 0.5968, 0], ["Ge", "4c", 0.2222, 0.2732, 0.4259], ["O", "2b", 0, 0.1869, 0.5], ["O", "4c", 0.1097, 0.7848, 0.2598], ["O", "4c", 0.1705, 0.4493, 0.2317], ["O", "4c", 0.2182, 0.6253, 0.8014]], "relaxed_in": "r²SCAN", "starting_structure": "a calculated one from the Alexandria database"}, "ground_state": {"method": "r²SCAN", "program": "dft", "energy_above_hull_meV_per_atom": 29, "magnetic_order": "none"}, "notes_on_the_results": {"notes": ["Every transition is moved up by 1.35 eV, which makes the least direct gap 5.00 eV, as in HSE06. The band gap in HSE06 is 4.95 eV, and without phonons nothing is absorbed between the two.", "The transition across r²SCAN's least direct gap, at Γ, is weak: its Kane energy 2|p|²/m is 0.13 eV, as a mean over polarisations. The first transition at that point whose mean Kane energy is 1 eV or more lies 1.25 eV higher.", "Some polarisation reaches 1 per μm at 5.01 eV, and at 5.15 eV all of them do, a spread of 0.14 eV. The first polarisation lies at 15° from c and the last along b, 90° apart.", "Up to 12 eV, the mean ε₂, smoothed by 0.1 eV, has peaks of 4.1 at 6.3 eV, 3.4 at 7.5 eV and 3.1 at 8.7 eV."]}, "run_times": {"this_property": ["HSE06 single point with band energies (11 atoms, 48 k-points, bands at 5 k-points): 21 s on 16 vCPUs (AMD EPYC).", "r²SCAN single point with independent-particle optics, 2 runs (11 atoms, 128 k-points): 22 s (1 k-point for the optics, 29 empty bands) and 4.1 min (42 empty bands, k·p interpolation between the k-points) on 4 vCPUs (AMD EPYC).", "Together these used 23 vCPU-minutes."]}}